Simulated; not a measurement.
{"material": "amorphous SiO₂/largely crystalline HfO₂ with an oxide layer of 75% Ta and 25% Nb", "family": "dipole layers between amorphous silica and largely crystalline hafnia", "design": {"dopant": "Ta", "codopant": "Nb", "share": 25}, "added_cations_1e14_per_cm2": {"Nb": 1.81, "Ta": 5.44}, "method": "Learned potentials made this structure. NEP89 quenched the two films, and PET-MAD relaxed them, and then, with every mass set to 25 u, melted the middle of the stack at 5000 K, held it at 3200 K for 4.5 ps, cooled it to 1400 K in 9 ps and then to 100 K, and relaxed it. r²SCAN at 500 eV (PAW, Γ point, dipole correction) then relaxed it for up to 12 steps, towards 0.12 eV/Å. Atoms tagged 0 stayed where the potentials put them, and those tagged 2 moved as one body. The undoped stacks' and crystalline oxides' values were calculated beforehand in the DFT code, with the same PAW files. A threshold shift is the vacuum step of a blank, which is the same stack with a layer of HfO₂, less this stack's.", "check_against_measurements": "This method missed its check: for six elements, differences between mean shifts were 0.32 V off, where 0.25 was allowed and predicting no change gives 0.44. That supports a large change's direction, and not its size. The other quantities are unchecked. No measured shift was compared for Nb.", "limits": "There is no silicon channel, gate metal or fixed charge, and the layer was put at the interface by hand. The potentials have no explicit long-range electrostatics. PET-MAD's energies favour large dipoles more than r²SCAN's do, so it probably exaggerates differences between layers. The slab's free faces can set its gap. The melt's height is fixed by an assumed volume for each oxide, which the added thickness mostly repeats.", "note": "This is one small glass. Its step scatters from glass to glass by 0.6 to 1.2 V, depending on the layer, so only the mean of many is a prediction. A state's shares are as the DFT code divides it among the atoms, and another division would give other shares.", "zero_of_the_shifts": "The blank only adds HfO₂ to HfO₂, which should shift nothing, yet its vacuum step lies 0.26 ± 0.05 V from that of the stack with no layer, for an unknown cause. So the zero of these shifts is unsure by about that much, and those from the blank were mostly more negative than the measured ones. This layer's mean shift is negative from the blank and positive from the stack with no layer, so the calculation doesn't show which way it moves a threshold.", "threshold_shift_of_all_cells_V": {"mean": -0.196, "standard_error": 0.076, "cells": 127, "mean_from_the_stack_with_no_layer": 0.067}, "r2SCAN": {"vacuum_step_hafnia_less_silica_eV": -1.898, "slab_gap_eV": 4.112, "highest_filled_state_shares": {"O": 0.96, "Si": 0.01, "Hf": 0.02, "Ta": 0.0, "Nb": 0.0}, "lowest_empty_state_shares": {"O": 0.33, "Si": 0.01, "Hf": 0.06, "Ta": 0.45, "Nb": 0.15}, "threshold_shift_V": 0.405, "largest_force_left_eV_per_angstrom": 0.063, "dopants": {"Nb": {"effective_coordination_number": 4.51, "oxygen_bond_angstrom": 1.936, "share_of_its_oxygens_on_Si": 0.27, "share_of_its_oxygens_on_Hf": 0.55}, "Ta": {"effective_coordination_number": 4.86, "oxygen_bond_angstrom": 1.932, "share_of_its_oxygens_on_Si": 0.22, "share_of_its_oxygens_on_Hf": 0.63}}, "Si_O_Si_bridges": 42, "oxygens_on_one_Si": 12, "O_O_bonds": 0}, "HSE06_on_that_structure": {"vacuum_step_hafnia_less_silica_eV": -2.004, "slab_gap_eV": 5.222}, "structure_from_the_learned_potentials": {"cell_angstrom": [10.5, 10.5, 30.0], "elements": "O Si Si O O Si Si O O Si O O Si O O O O O Si O O O O O O O O O Si O O Si O O O Si Si O O O Si O O O Si O O Si O O Si Si Si O Si O O O O Si O O Si Si Si O Si Si O O O O Hf Hf O Hf Hf O O O Hf Hf O O O O O O O O O O Hf O O O Hf Hf Hf O O O O O O Hf O Hf O O O O O O O O O Hf Hf Hf O O O Hf O O O Hf O O Hf Hf Hf O O Hf O O Hf O O Hf O Hf O Ta O O O O Ta Nb O O O O O Ta O Ta O O Nb O O O O Ta O Ta O O", "tags": "1000101111101001001100001010101011101111000010000101110001101010001001101211121122121222121222211212211122211212112222212111111212112122221111221111111111111111111111111111", "positions_angstrom": [[10.323, 0.016, 10.076], [2.773, 7.508, 6.169], [5.548, 6.995, 6.973], [3.584, 1.217, 7.914], [2.79, 0.926, 10.615], [3.217, 6.475, 8.68], [10.137, 6.515, 10.197], [3.318, 10.362, 13.205], [4.984, 10.28, 9.716], [6.278, 10.31, 10.718], [7.587, 2.592, 9.314], [2.497, 7.604, 7.769], [2.504, 10.317, 11.787], [8.548, 8.969, 6.011], [0.393, 4.509, 6.748], [8.588, 6.917, 10.567], [6.854, 7.806, 7.485], [10.115, 5.268, 9.111], [3.976, 1.034, 9.476], [2.97, 8.965, 11.068], [9.142, 8.653, 8.582], [6.147, 5.694, 6.212], [2.276, 0.732, 5.782], [8.913, 0.657, 7.549], [0.257, 5.694, 11.463], [10.33, 0.14, 5.404], [10.011, 6.249, 13.905], [8.212, 4.478, 7.455], [7.107, 9.188, 15.1], [4.796, 1.503, 5.632], [9.213, 8.92, 12.025], [2.027, 4.667, 6.702], [2.994, 6.54, 10.27], [7.375, 7.08, 12.911], [4.746, 2.386, 9.853], [0.05, 9.358, 9.002], [6.072, 3.246, 9.508], [6.05, 0.996, 11.799], [6.641, 8.828, 11.256], [1.735, 7.375, 12.621], [6.69, 4.342, 6.912], [7.545, 0.778, 5.288], [4.416, 7.71, 6.017], [2.776, 3.269, 6.292], [7.942, 7.93, 11.673], [5.593, 3.934, 8.055], [2.401, 5.958, 5.734], [9.656, 5.201, 7.564], [9.346, 6.672, 6.953], [7.54, 10.364, 14.108], [8.824, 0.057, 6.016], [9.992, 10.292, 11.664], [0.803, 6.088, 12.923], [0.508, 7.902, 9.812], [1.202, 10.078, 6.109], [2.55, 5.073, 8.19], [4.798, 6.534, 8.334], [7.414, 2.503, 13.604], [6.228, 3.89, 10.993], [6.364, 1.635, 6.045], [9.578, 1.437, 14.709], [6.475, 1.238, 7.627], [8.377, 1.192, 13.662], [3.366, 1.736, 6.399], [7.773, 1.135, 8.611], [0.888, 9.844, 7.7], [3.028, 7.453, 11.614], [8.456, 7.984, 7.277], [6.737, 3.186, 5.8], [9.061, 0.991, 12.212], [7.587, 0.07, 9.775], [1.851, 8.677, 5.516], [6.487, 0.553, 19.342], [4.628, 2.233, 24.286], [2.981, 2.489, 20.27], [4.731, 9.015, 16.848], [1.21, 8.573, 20.605], [2.876, 1.084, 24.71], [9.92, 7.214, 20.859], [6.305, 10.179, 21.052], [2.874, 10.15, 23.183], [6.38, 10.149, 23.181], [9.31, 6.418, 17.013], [4.627, 3.486, 22.704], [6.978, 9.681, 16.693], [6.379, 8.776, 24.651], [9.877, 8.775, 24.662], [8.138, 8.738, 22.7], [3.378, 7.742, 17.865], [2.875, 6.337, 24.711], [6.251, 7.632, 20.74], [4.627, 0.761, 22.895], [9.875, 4.895, 23.187], [8.127, 6.014, 22.891], [6.378, 1.084, 24.709], [2.867, 9.823, 21.134], [8.124, 8.298, 20.673], [4.627, 7.483, 24.283], [9.839, 5.781, 19.347], [1.119, 8.737, 22.7], [8.129, 3.488, 22.702], [4.695, 5.329, 19.201], [8.284, 1.525, 19.613], [2.829, 4.835, 21.048], [1.126, 0.765, 22.894], [2.874, 4.897, 23.189], [4.626, 6.011, 22.896], [4.661, 3.77, 20.55], [5.889, 2.376, 19.808], [6.378, 3.525, 24.657], [3.202, 5.073, 17.324], [8.129, 0.764, 22.891], [4.36, 2.201, 13.802], [4.803, 0.468, 16.016], [1.126, 3.486, 22.707], [2.873, 8.777, 24.651], [6.377, 6.336, 24.71], [8.129, 2.231, 24.285], [6.377, 4.898, 23.186], [2.702, 5.946, 19.157], [4.628, 8.736, 22.7], [8.254, 7.102, 19.019], [0.995, 7.138, 18.837], [1.521, 8.555, 17.267], [10.302, 1.639, 17.455], [9.894, 9.818, 20.922], [9.858, 4.444, 21.047], [8.129, 7.483, 24.282], [1.114, 4.544, 19.162], [9.873, 3.523, 24.661], [9.928, 0.343, 19.05], [5.662, 6.51, 13.773], [1.124, 7.484, 24.284], [8.466, 4.406, 18.919], [9.874, 6.332, 24.712], [9.877, 10.145, 23.185], [9.877, 1.08, 24.712], [1.124, 6.012, 22.896], [4.572, 8.676, 20.583], [4.321, 7.087, 12.477], [2.98, 7.406, 20.546], [8.015, 3.388, 20.458], [2.877, 3.526, 24.662], [1.126, 2.23, 24.289], [1.426, 6.958, 15.943], [0.144, 2.494, 15.885], [6.033, 4.086, 17.145], [4.266, 6.008, 15.361], [1.833, 5.078, 13.722], [5.509, 4.539, 13.342], [1.338, 3.27, 20.62], [5.829, 2.883, 12.648], [9.293, 3.941, 15.557], [6.46, 4.54, 21.125], [9.903, 9.126, 17.36], [1.818, 1.656, 15.297], [1.247, 4.048, 16.168], [8.229, 8.182, 17.421], [4.992, 9.761, 18.761], [3.466, 0.862, 14.794], [6.135, 7.33, 17.355], [8.262, 8.055, 15.402], [5.204, 5.572, 17.207], [5.656, 8.478, 14.857], [0.296, 1.85, 20.159], [7.007, 5.709, 15.235], [8.043, 9.583, 19.0], [2.355, 5.45, 15.553], [0.968, 10.378, 12.313], [8.836, 5.73, 15.324], [2.792, 9.558, 16.09], [1.247, 9.781, 18.953]]}, "structure_after_r2SCAN": {"cell_angstrom": [10.5, 10.5, 30.0], "elements": "O Si Si O O Si Si O O Si O O Si O O O O O Si O O O O O O O O O Si O O Si O O O Si Si O O O Si O O O Si O O Si O O Si Si Si O Si O O O O Si O O Si Si Si O Si Si O O O O Hf Hf O Hf Hf O O O Hf Hf O O O O O O O O O O Hf O O O Hf Hf Hf O O O O O O Hf O Hf O O O O O O O O O Hf Hf Hf O O O Hf O O O Hf O O Hf Hf Hf O O Hf O O Hf O O Hf O Hf O Ta O O O O Ta Nb O O O O O Ta O Ta O O Nb O O O O Ta O Ta O O", "tags": "1000101111101001001100001010101011101111000010000101110001101010001001101211121122121222121222211212211122211212112222212111111212112122221111221111111111111111111111111111", "positions_angstrom": [[10.426, 0.053, 10.045], [2.773, 7.508, 6.169], [5.548, 6.995, 6.973], [3.584, 1.217, 7.914], [2.824, 1.015, 10.57], [3.217, 6.475, 8.68], [10.204, 6.525, 10.205], [3.495, 10.607, 13.15], [5.08, 10.376, 9.796], [6.382, 10.415, 10.794], [7.601, 2.599, 9.302], [2.497, 7.604, 7.769], [2.638, 10.434, 11.773], [8.548, 8.969, 6.011], [0.393, 4.509, 6.748], [8.683, 6.986, 10.634], [6.854, 7.806, 7.485], [10.115, 5.268, 9.111], [4.034, 1.09, 9.469], [3.118, 9.086, 11.044], [9.142, 8.653, 8.582], [6.147, 5.694, 6.212], [2.276, 0.732, 5.782], [8.913, 0.657, 7.549], [0.395, 5.777, 11.489], [10.33, 0.14, 5.404], [10.227, 6.663, 13.871], [8.212, 4.478, 7.455], [7.382, 9.532, 15.003], [4.796, 1.503, 5.632], [9.349, 9.078, 12.026], [2.027, 4.667, 6.702], [3.046, 6.596, 10.271], [7.667, 7.209, 13.027], [4.788, 2.444, 9.864], [0.05, 9.358, 9.002], [6.106, 3.289, 9.49], [6.233, 1.172, 11.805], [6.766, 8.946, 11.401], [1.938, 7.508, 12.59], [6.69, 4.342, 6.912], [7.545, 0.778, 5.288], [4.416, 7.71, 6.017], [2.776, 3.269, 6.292], [8.112, 8.057, 11.724], [5.593, 3.934, 8.055], [2.401, 5.958, 5.734], [9.656, 5.201, 7.564], [9.346, 6.672, 6.953], [7.846, 10.697, 14.029], [8.824, 0.057, 6.016], [10.154, 10.422, 11.642], [0.972, 6.268, 12.92], [0.547, 7.912, 9.785], [1.202, 10.078, 6.109], [2.55, 5.073, 8.19], [4.798, 6.534, 8.334], [7.667, 2.798, 13.468], [6.291, 4.051, 10.904], [6.364, 1.635, 6.045], [9.839, 1.891, 14.607], [6.475, 1.238, 7.627], [8.661, 1.527, 13.567], [3.366, 1.736, 6.399], [7.773, 1.135, 8.611], [0.888, 9.844, 7.7], [3.191, 7.57, 11.557], [8.456, 7.984, 7.277], [6.737, 3.186, 5.8], [9.326, 1.212, 12.132], [7.665, 0.09, 9.797], [1.851, 8.677, 5.516], [6.986, 1.208, 19.293], [5.157, 2.95, 24.264], [3.512, 3.159, 20.306], [5.138, 9.5, 16.831], [1.722, 9.239, 20.565], [3.406, 1.802, 24.688], [10.433, 7.918, 20.873], [6.836, 10.868, 21.012], [3.404, 10.868, 23.161], [6.909, 10.866, 23.159], [9.52, 6.842, 16.917], [5.157, 4.203, 22.682], [7.344, 10.095, 16.58], [6.909, 9.494, 24.629], [10.407, 9.492, 24.64], [8.668, 9.455, 22.678], [3.772, 8.285, 17.785], [3.404, 7.054, 24.69], [6.786, 8.326, 20.748], [5.157, 1.479, 22.874], [10.404, 5.613, 23.165], [8.656, 6.731, 22.87], [6.908, 1.801, 24.687], [3.37, 10.508, 21.087], [8.643, 9.01, 20.634], [5.156, 8.201, 24.261], [10.341, 6.416, 19.398], [1.648, 9.455, 22.678], [8.659, 4.205, 22.681], [5.185, 5.954, 19.135], [8.761, 2.164, 19.69], [3.356, 5.531, 21.029], [1.656, 1.482, 22.872], [3.403, 5.614, 23.168], [5.155, 6.728, 22.875], [5.196, 4.458, 20.509], [6.411, 3.025, 19.837], [6.908, 4.243, 24.636], [3.62, 5.579, 17.32], [8.659, 1.482, 22.869], [4.546, 2.477, 13.685], [5.095, 0.89, 15.921], [1.655, 4.204, 22.685], [3.402, 9.494, 24.629], [6.906, 7.053, 24.688], [8.659, 2.949, 24.263], [6.906, 5.615, 23.164], [3.227, 6.596, 19.086], [5.158, 9.453, 22.678], [8.784, 7.747, 19.025], [1.448, 7.734, 18.828], [1.838, 9.024, 17.164], [10.532, 2.106, 17.349], [10.407, 10.528, 20.941], [10.371, 5.139, 21.059], [8.658, 8.201, 24.26], [1.622, 5.201, 19.173], [10.402, 4.241, 24.639], [10.419, 1.072, 19.114], [5.839, 6.739, 13.714], [1.653, 8.202, 24.262], [8.981, 5.025, 18.942], [10.403, 7.049, 24.69], [10.407, 10.863, 23.163], [10.406, 1.798, 24.69], [1.654, 6.73, 22.874], [5.095, 9.348, 20.567], [4.525, 7.235, 12.372], [3.501, 8.1, 20.461], [8.5, 4.04, 20.479], [3.406, 4.244, 24.64], [1.656, 2.948, 24.267], [1.751, 7.317, 15.982], [0.417, 2.953, 15.785], [6.313, 4.413, 17.241], [4.51, 6.288, 15.252], [1.943, 5.283, 13.815], [5.822, 4.792, 13.291], [1.892, 3.97, 20.625], [6.019, 3.096, 12.593], [9.618, 4.455, 15.458], [6.972, 5.239, 21.104], [10.316, 9.453, 17.057], [2.071, 2.051, 15.199], [1.591, 4.385, 16.335], [8.628, 8.678, 17.344], [5.51, 10.342, 18.725], [3.666, 1.133, 14.737], [6.524, 7.796, 17.347], [8.522, 8.395, 15.299], [5.649, 5.977, 17.052], [5.919, 8.843, 14.813], [0.816, 2.566, 20.113], [7.098, 6.076, 15.38], [8.574, 10.248, 18.894], [2.622, 5.779, 15.587], [1.115, 10.432, 12.318], [8.982, 6.214, 15.244], [3.099, 9.98, 15.953], [1.588, 10.343, 18.84]]}, "run_times": ["melt and quench of 2 cells with the learned potential PET-MAD, 64 runs (172 atoms): 3,466 to 6,627 s each on 4 vCPUs (AMD EPYC, Intel Xeon).", "r²SCAN relaxation, 128 runs (172 atoms): 137 to 808 s each on 16 vCPUs (AMD EPYC, Intel Xeon).", "HSE06 single point, 4 runs (172 atoms): 474 to 618 s each on 16 vCPUs (AMD EPYC)."]}